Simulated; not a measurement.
{"formula": "Mn3O4", "space_group": "I4_1/a", "property": "band gap and magnetic moments under pressure", "method": {"name": "r²SCAN+U (U = 1.7 eV on Mn), from cells of slightly less and more volume with the shape and atoms relaxed, at 0 K", "program": "dft", "known_error": "In our tests of r²SCAN on nine mostly stiff crystals without moments, the gap's dE/d ln V was on average 1.0 eV from the measured one and its dE/dP 7 meV per GPa, though a soft crystal's error per GPa can be many times that, and those tests say nothing of a magnet's slopes."}, "notes": ["The remaining notes are on the crystal's structure and ground state.", "In our tests on oxides, the gap in r²SCAN with a U missed measured ones by 0.5 eV on average, and was about as often too wide as too narrow.", "r²SCAN+U can choose the wrong magnetic order, or give one to a crystal that really has none."], "caution": "Some of these results are doubtful; see the notes after them.", "structure": {"origin_choice": 2, "cell": {"a": 6.148, "c": 8.298}, "sites": [["Mn", "4a", 0, 0.25, 0.125], ["Mn", "8d", 0, 0, 0.5], ["O", "16f", 0.0338, 0.0192, 0.7317]], "relaxed_in": "r²SCAN+U (U = 1.7 eV on Mn)", "starting_structure": "a guess, made by putting other elements into another crystal's structure, and relaxing or resizing it with learned potentials"}, "values": {"gap_slope_with_pressure_meV_per_GPa": -2.5, "gap_slope_with_log_volume_eV": 0.39, "least_direct_gap_slope_with_log_volume_eV": 0.33, "log_moment_slope_with_log_volume": 0.22, "hydrostatic_bulk_modulus_GPa": 160}, "measured": ["Measured on Mn3O4 (hausmannite, I41/amd): bulk modulus 137 GPa (powder, isothermal, K' assumed 4, diamond anvil cell XRD).", "Measured on Mn3O4 (I41/amd): bulk modulus 132.6 GPa (synchrotron X-ray diffraction to 7.2 GPa).", "Measured on Mn3O4 (tetragonal spinel, I41/amd): bulk modulus 134 GPa (powder, high-pressure XRD)."], "ground_state": {"method": "r²SCAN+U", "program": "dft", "energy_above_hull_meV_per_atom": 13, "band_gap_eV": 1.52, "magnetic_order": "antiferromagnetic"}, "notes_on_the_results": {"notes": ["With 2% less and more volume (steps of 0.02 in ln V), and the shape and atoms relaxed, in the same magnetic order, the pressure changes by +3.34 and −3.04 GPa, which is a bulk modulus of 160 GPa. Each 1% of volume changes a by 0.38% and c by 0.24%.", "The r²SCAN+U gap changes by −7 meV when squeezed and by +8 meV when stretched, so dE/d ln V is 0.39 eV and dE/dP is −2.5 meV per GPa.", "The least direct gap changes by −6 meV when squeezed and by +7 meV when stretched, so its dE/d ln V is 0.33 eV and its dE/dP is −2.1 meV per GPa.", "The integral of the spin density's size, which is 1.84 μB per atom, changes by −0.44% when squeezed and by +0.43% when stretched, so d ln m/d ln V is 0.22.", "A slope of under 1 eV in the volume is within the method's error, so even its sign is unsure.", "The remaining notes are on the crystal's structure and ground state.", "The crystal lies 13 meV per atom above another structure of this formula, a measured one (COD 9001963) in space group I4_1/amd.", "In its magnetic order, a distortion shifts atoms by up to 0.01 Å, which is averaged out in the structure that is given."]}, "run_times": {"this_property": ["r²SCAN+U relaxation in a fixed cell, 9 runs (28 atoms, 108 k-points, spin-polarised): from 42 s (2 steps) to 2.2 min (5 steps) on 16 vCPUs, summing to 14 min.", "r²SCAN+U single point with band energies, 3 runs (28 atoms, 108 k-points, spin-polarised): from 76 s (bands at 96 k-points) to 3.5 min (bands at 97 k-points) on 16 vCPUs, summing to 6.1 min.", "Together these used 5.2 vCPU-hours."]}}